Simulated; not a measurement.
{"formula": "PdPtB", "space_group": "Pmn2_1", "property": "orbital make-up of the electronic states", "method": {"name": "r²SCAN, with Löwdin's projections of the states", "program": "our DFT code", "known_error": "In our tests on 61 crystals, our DFT code and VASP agreed within 0.05 eV on a centre and 1 point on a share nine times in ten, but another choice of orbitals often changes a share by 10 to 60% of itself, and typically moves a centre by 0.1 eV, or by 0.3 for an early metal's d and 0.7 for a metal's p."}, "notes": ["Our DFT code projects the states on free atoms' orbitals, made orthogonal by Löwdin's method, and our own script averages over energy, so counts and shares are approximate.", "A shell's centre is the mean energy of the middle 80% of its filled states, over all its element's atoms, and its marks are the means around their 10% and 90% points. Its count includes its share of the bonds, so a formally empty shell has one too.", "Energies are from the Fermi level, and states are counted down to −12 eV, or −17 for B 2p. A shell may have gaps between its marks, so its centre is a mean and needn't be a level. Weight in a distant band can pull a mark far out, and the centre too.", "Densities of states are of both spins, and are converged to about 5%, except beside narrow peaks and in dips. Those at the Fermi level are averaged over about 0.1 eV, so beside a steep edge they take in its tail.", "The rest of the states lies in shells that aren't named, such as most elements' outer s, or in no orbital, as between the atoms. Most metals' empty p shells aren't projected on, so their neighbours' counts and shares take in part of that weight.", "These states are calculated without spin–orbit coupling, which would split Pt 5d."], "structure": {"cell": {"a": 3.223, "b": 5.321, "c": 4.523}, "sites": [["Pd", "2a", 0, 0.0882, 0], ["Pt", "2a", 0, 0.4079, 0.4922], ["B", "2a", 0, 0.7426, 0.7548]], "relaxed_in": "r²SCAN", "starting_structure": "a calculated one from the Open Quantum Materials Database"}, "values": {"filled_shells": {"Pd 4d": {"electrons_per_atom": 9.2, "centre_eV": -3.34, "lower_mark_eV": -5.9, "upper_mark_eV": -1.5}, "Pt 5d": {"electrons_per_atom": 8.9, "centre_eV": -3.84, "lower_mark_eV": -6.9, "upper_mark_eV": -1.5}, "B 2p": {"electrons_per_atom": 2.4, "centre_eV": -5.07, "lower_mark_eV": -7.1, "upper_mark_eV": -1.3}}, "states_at_the_fermi_level_per_eV_per_atom": 0.26, "mean_states_per_eV_per_atom_in_ranges_from_the_fermi_level": {"−1.5 to 0 eV": 0.46, "−0.3 to 0 eV": 0.28, "0 to 0.3 eV": 0.24, "0 to 1.5 eV": 0.2}, "shares_at_the_fermi_level_percent": {"B 2p": 27, "Pd 4d": 25, "Pt 5d": 25, "the rest": 23}, "states_at_the_fermi_level_per_eV_per_atom_of_its_element": {"Pd 4d": 0.19, "Pt 5d": 0.19, "B 2p": 0.21}}, "ground_state": {"method": "r²SCAN", "program": "our DFT code", "energy_above_hull_meV_per_atom": 11, "magnetic_order": "none"}, "notes_on_the_results": {"notes": ["Within 1.5 eV of the Fermi level the density of states, per eV and atom and averaged over about 0.1 eV, is highest (1.50) at the lower end of that range. Within 1.5 eV of the Fermi level it is lowest (0.095) at +1.45 eV.", "The remaining notes are on the crystal's structure and ground state.", "The crystal lies 11 meV per atom above another structure of this formula, one from Alexandria in space group Pmn2_1 too but with its atoms arranged differently."]}, "run_times": {"this_property": ["Our DFT code, r²SCAN single point with density of states (6 atoms, 616 k-points, 3,900-point k-mesh for the density of states): 38 s on 16 vCPUs (Intel Xeon)."]}}